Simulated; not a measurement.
{"formula": "Cs2RbMn2Cl7", "space_group": "I4/mmm", "property": "effective masses", "method": {"name": "r²SCAN+U+rVV10 without spin–orbit coupling or phonons, as the bare bands' conductivity masses, averaged over each edge's carriers at 300 K", "program": "The DFT code and BoltzTraP2 26.3.1"}, "notes": ["A carrier's mass is the harmonic mean over directions.", "The distance to the next band is the least at one k-point, among the states within 0.1 eV of the edge.", "The masses are averaged over magnetic domains.", "The moments are held in their order, which a real crystal may have lost at 300 K. Another order, even of nearly the same energy, can halve or double a heavy mass.", "These masses can depend strongly on the U, and with the same U two codes differed by a quarter in one of our tests. Real carriers in such a crystal may hop as small polarons, which are left out.", "The remaining notes are on the crystal's structure and ground state.", "In our tests on five chlorides and bromides, the gap in r²SCAN with a U was up to 1.5 eV too narrow.", "r²SCAN+U+rVV10 can choose the wrong magnetic order, or give one to a crystal that really has none."], "caution": "Some of these results are doubtful; see the notes after them.", "values": {"electron_mass_mₑ": 1.9, "electron_masses_by_direction_mₑ": {"in the ab plane": 1.3, "along c": 28}, "electron_density_of_states_mass_mₑ": 3.4, "effective_density_of_conduction_states_at_300_K_per_cm3": 1.6e+20, "distance_to_the_next_conduction_band_of_its_spin_eV": 0.0, "hole_mass_mₑ": 7.2, "hole_masses_by_direction_mₑ": {"in the ab plane": 7.9, "along c": 6.0}, "hole_density_of_states_mass_mₑ": 8.5, "effective_density_of_valence_states_at_300_K_per_cm3": 6.2e+20, "distance_to_the_next_valence_band_of_its_spin_eV": 0.0}, "structure": {"cell": {"a": 5.076, "c": 26.774}, "sites": [["Cs", "4e", 0, 0, 0.182], ["Rb", "2a", 0, 0, 0], ["Mn", "4e", 0, 0, 0.4049], ["Cl", "2b", 0, 0, 0.5], ["Cl", "4e", 0, 0, 0.3113], ["Cl", "8g", 0, 0.5, 0.0912]], "relaxed_in": "r²SCAN+U+rVV10 (U = 1.7 eV on Mn)", "starting_structure": "a calculated one from the Alexandria database"}, "ground_state": {"method": "r²SCAN+U+rVV10", "program": "dft", "energy_above_hull_meV_per_atom": 6, "magnetic_order": "antiferromagnetic"}, "notes_on_the_results": {"notes": ["The magnetic cell is twice as large as the crystal's primitive cell. That folds the bands, so the next band can be the same one, brought from another wavevector."], "on_the_method": {"known_error": "We have no test on magnets or on bands as narrow as its holes', whose masses depend strongly on the functional and the U, and whose real carriers often hop as small polarons."}}, "run_times": {"this_property": ["r²SCAN+U+rVV10 single point with band energies, 7 runs (24 atoms, 64 k-points, spin-polarised): from 9 s (bands at 1 k-point) to 3.5 min (bands at 320 k-points) on 16 vCPUs, summing to 10 min.", "BoltzTraP2, band interpolation and Boltzmann transport (24 atoms, 24 bands, 393 irreducible k-points): 9 s on 4 vCPUs (Intel Xeon).", "Together these used 2.7 vCPU-hours."]}}